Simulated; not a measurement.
{"step": "Ir(CH2CHCH2)(CO)3* + O* → Ir(CH2CHCH)(CO)3* + OH*", "covered_by": "O*, 12 in the cell, or 7.4 a nm²", "face": "Ir(111)", "about": "Part of a network of reactions for the thermal atomic layer deposition of Ir on itself. The slab was cut from the crystal at rev-vdW-DF2's lattice (a = 3.859 Å), and is 11.1 Å thick, with its lowest 67% of atoms held. In rev-vdW-DF2's tests of this slab with Cl, CO and an adatom, a finer k-mesh than the energies' moved an energy of adsorption by up to 0.02 eV (1.0%), a wider cell (where the site was the same) by 0.05 eV (2.3%), and more held layers by 0.06 eV (2.9%), where the percentages are of those energies' mean size.", "method": "Plane-wave PAW DFT in our DFT code. rev-vdW-DF2 made the structures and vibrations, from starts that learned potentials proposed, and r²SCAN+rVV10, optB88-vdW and RPBE are single points on those structures. optB88-vdW is close kin to rev-vdW-DF2, so their agreement shows little. RPBE has no dispersion, so it binds large fragments too weakly, to the slab and to each other. A star marks what is adsorbed. Energies are electronic, with no zero-point energy unless they say so. PET-MAD ran with D3 dispersion. The slab is Ir150, with its lowest 100 atoms held, in a cell of 1.61 nm² by 30 Å, with a dipole correction. Its k-mesh is 2×2 shifted for structures and 3×3 shifted for energies, which are extrapolated from a Gaussian smearing of 0.2 eV. Each energy had a search for lower electronic states. rev-vdW-DF2's also tested for a magnet, and the other methods have spin only where it found one. In a bond or a structure the slab's atoms are marked (s) and the layer's (l), and z is from the slab's highest atom under the layer alone. Atoms count as bonded within 1.22 times the sum of their covalent radii plus 0.1 Å, and hollows of different stacking aren't told apart. Wavenumbers are with the slab held still, so by the reduced mass the stretch of a bond to one of its atoms is too low, by up to about half where that atom is much the lighter. The layer is held still too, so the stretch of a heavy atom's bond to one of its light atoms can be several times too low. The layer's copies are spectators, and whatever the equation names is added to them. Every structure has that same count, which stay whole on the slab but are arranged anew, and its energy is taken against the layer alone, as its own search arranged it, which needn't be the lowest way. What is added can squeeze the spectators into the rest of a small cell, which can cost more than on a wide face at this coverage. Only a metal atom that is added, bare or in a complex, may bond to spectators, and not if one of its ligands is their like. Any other bond to one counts as another species, and so as another step. Whether such a layer would form, or last at a process's temperature, isn't tested here. Each reactant and product is at its lowest found, in a cell of its own with the whole layer. But Ir(CH2CHCH2)(CO)3* was sought by landing the free molecule, so a lower form may lie behind a barrier. A path may pass through such a form, and the values still count from the given one.", "the_layer_alone_in_rev-vdW-DF2": {"copies_by_their_bonds": {"O to 3 Ir": 12}}, "search": "The learned potential PET-MAD began 18 scans and 40 guesses with the bonds half made, tried tops in 64 further arrangements of the spectators, and refined the lowest. A further search put DFT's top on the clean face among the spectators. Another search began from a low pose of Ir(CH2CHCH2)(CO)3* that DFT had relaxed. DFT tried only the lowest few paths, and a lower one may exist. Moves between sites, of the spectators too, are taken to be faster than the step.", "known_errors": ["Against 15 barriers of small molecules on Ru, Rh, Ir and NiAl, derived from measurements (three are those of functionals that match molecular beams, one of them RPBE), the mean absolute error was 0.41 eV (46% of the mean size) in rev-vdW-DF2, 0.50 (55%) in r²SCAN+rVV10, 0.35 (39%) in optB88-vdW and 0.16 (18%) in RPBE. On average rev-vdW-DF2 put the 7 from the gas 0.56 eV (77%) too low, the 5 splittings on the surface 0.29 eV (31%) too low and the 3 recombinations 0.28 eV (22%) too high. In rev-vdW-DF2, 29 differences between them of over 0.2 eV (0.87 on average) were 58% off, and 86% had the right sign. So rev-vdW-DF2 missed our pass mark (0.2 eV and 25%, with differences under 50% off and 85% right in sign). RPBE met it. Trends between faces are barely tested. No measured case had a halogen, a precursor or a large ligand, or was on Mo or a silicide.", "In all 26 whole reactions that were checked against tabulated enthalpies (of metal halides, carbonyls and RuO₄), all four methods put the way from the gaseous precursor to the film too far uphill, by a mean 1.6 to 1.9 eV a molecule (47% to 57% of the mean size). Their spread doesn't show this error, and how it's shared among the steps is unknown.", "That check is of clean faces. Among spectators only two values were checked, water's binding among O on Ru and CO's barrier to burning among O on Rh (with 0.44 of a layer, against the measured 0.5), and the mean absolute error was 0.18 eV (20% of the mean size) in rev-vdW-DF2, 0.33 (37%) in r²SCAN+rVV10, 0.18 (21%) in optB88-vdW and 0.27 (30%) in RPBE. These are too few for a pass.", "A lower arrangement may exist. A fragment that is no step's reactant has seldom had such a start.", "Of 161 random states and tops on covered faces, a search twice as long from another seed found one lower by over 0.1 eV for 29 (18%), by 1.12 eV at most, and only a higher one for 25. It found one for 1 of the 2 that had none.", "In 14 random cases with no spin in the narrower cells, VASP's r²SCAN+rVV10 gave the saddles' heights over their two ends within 0.008 eV of this program's on average (1.0% of their mean size), and 0.04 eV at worst."], "outcome": "The top is a saddle that was converged on DFT's forces, with a negative curvature along its mode. DFT relaxations from its two sides gave the structures before and after it. Those could stop at 0.05 eV/Å, so either may be a shelf and no true minimum.", "top_above_the_reactants_eV": {"covered": {"rev-vdW-DF2": 1.7, "r²SCAN+rVV10": 1.75, "optB88-vdW": 1.63, "RPBE": 1.83, "range": "0.20 eV, 12% of their mean size (0.12 eV without RPBE)"}, "clean": {"rev-vdW-DF2": 1.37, "r²SCAN+rVV10": 1.43, "optB88-vdW": 1.45, "RPBE": 1.72}}, "rise_of_the_top_from_the_clean_face_eV": {"rev-vdW-DF2": 2.36, "r²SCAN+rVV10": 2.36, "optB88-vdW": 2.24, "RPBE": 2.46, "range": "0.22 eV, 9% of their mean size (0.12 eV without RPBE)", "signs": "agree"}, "rates": {"about": "By transition-state theory, at kT/h over the highest in free energy of the top and the two sides, with no tunnelling, diffusion or count of equivalent paths. Where two fragments meet, a constant is per site, and is to be multiplied by both coverages. The adsorbate's atoms vibrate harmonically on a rigid slab, with imaginary modes and those under 50 cm⁻¹ raised to that, which understates the entropy of what is loosely bound. They leave out the layer's own vibrations and the entropy of its arrangements. The products apart have no energy here, so no rise to them is counted.", "°C": [200, 300, 400], "forward": {"rev-vdW-DF2_zero_point_change_to_the_top_eV": -0.16, "rev-vdW-DF2_prefactor_over_the_top_at_300_°C_per_s": "3.2e+13", "log10_rate_constant_per_s": {"rev-vdW-DF2": [-2.9, 0.0, 2.1], "r²SCAN+rVV10": [-3.5, -0.5, 1.7], "optB88-vdW": [-2.2, 0.6, 2.6], "RPBE": [-4.3, -1.1, 1.1], "range": [2.1, 1.7, 1.5], "range_without_RPBE": [1.3, 1.1, 0.9]}}}, "in_rev-vdW-DF2": {"apart": {"Ir(CH2CHCH2)(CO)3*": "Ir to 3 Ir; C to 1 Ir (×2); C to 3 Ir", "O*": "O to 3 Ir"}, "along_the_path": {"before": {"eV_against_the_top_on_the_structures_mesh": -0.77, "parting_C7–H8_Å": 1.1, "forming_H8–O16_Å": 2.31, "bonded": "Ir to 3 Ir; C to 1 Ir (×4); O to 3 Ir"}, "top": {"eV_against_the_top_on_the_structures_mesh": 0.0, "parting_C7–H8_Å": 1.25, "forming_H8–O16_Å": 1.36, "bonded": "Ir to 3 Ir; C to 1 Ir (×3); O to 2 Ir"}, "after": {"eV_against_the_top_on_the_structures_mesh": -0.56, "parting_C7–H8_Å": 1.87, "forming_H8–O16_Å": 1.0, "bonded": "Ir to 3 Ir; C to 1 Ir (×3); O to 2 Ir"}}, "at_the_top": {"bonds_to_the_slab_Å": {"Ir1–Ir(s)": [2.67, 2.75, 2.92], "C2–Ir(s)": [2.24], "C10–Ir(s)": [2.03], "C14–Ir(s)": [2.0], "O16–Ir(s)": [2.03, 2.07]}, "own_bonds_Å": {"C2–C5": 1.41, "Ir1–C7": 2.1, "C5–C7": 1.42, "C7–H8": 1.25, "Ir1–C10": 2.03, "C10–O11": 1.18, "Ir1–C12": 1.89, "C12–O13": 1.15, "Ir1–C14": 2.13, "C14–O15": 1.17}, "bader_charge_e": -0.54, "bader_charges_e": {"Ir1": 0.52, "C2": -0.1, "C5": -0.01, "C7": -0.28, "C10": 0.84, "O11": -1.07, "C12": 1.02, "O13": -1.07, "C14": 0.85, "O15": -1.06, "O16": -0.79}, "work_function_eV": {"the_layer_alone": 6.26, "with_it": 5.84}, "wavenumbers_cm-1": "882i 42 63 70 81 88 100 124 130 155 230 247 252 279 334 346 353 381 403 421 434 448 469 477 484 519 544 590 679 805 829 903 971 1024 1075 1148 1243 1255 1278 1404 1468 1790 1838 2042 2949 2976 3050 3131", "to_the_nearest_spectators_Å": ["H4–O(l) 2.24", "O11–O(l) 2.88", "H4–O(l) 2.99"], "structure_Å": "Ir1 0.00 0.00 2.24; C2 3.37 1.03 2.21; H3 3.23 -0.03 2.44; H4 4.40 1.36 2.36; C5 2.39 1.92 2.69; H6 2.75 2.94 2.93; C7 1.01 1.70 2.94; H8 0.48 2.62 2.27; H9 0.71 2.12 3.92; C10 1.47 -1.39 2.07; O11 2.00 -2.04 2.90; C12 -0.35 -0.21 4.08; O13 -0.57 -0.30 5.21; C14 -1.57 -1.42 2.03; O15 -2.28 -1.97 2.79; O16 0.29 3.72 1.50; Ir(s) -1.21 -1.19 0.07; Ir(s) 0.19 1.15 -0.16; Ir(s) 1.55 -1.17 0.05; Ir(s) 2.93 1.19 0.02; Ir(s) -1.10 3.59 -0.02; Ir(s) 1.51 3.56 -0.12; O(l) 5.68 2.81 1.22; O(l) 1.50 -4.33 1.23; O(l) 6.99 0.41 1.21"}}, "notes": ["Some of the clean face's values are from a cell of another width.", "The two faces' tops are bound in unlike ways, so their difference includes a change of path."], "doubts": ["Some of these results are doubtful; see the notes after them."], "notes_on_the_results": {"doubts": ["Ir(CH2CHCH2)(CO)3* has a ligand that touches its Ir only by another atom than the usual C, which is 2.72 Å away.", "In rev-vdW-DF2 2 of 6 starts of Ir(CH2CHCH2)(CO)3* didn't stay as they were. The lowest of those became Ir(CH2CHCH2)(CO)2* + CO*, 0.44 eV above the given state, which may be short-lived.", "Ir(CH2CHCH2)(CO)3* on the clean face has a ligand that touches its Ir only by another atom than the usual C, which is 2.81 Å away.", "Ir(CH2CHCH2)(CO)3* on the clean face is 0.35 eV higher in rev-vdW-DF2 in the lowest pose found with no bond past the usual limit.", "In rev-vdW-DF2 2 of 6 starts of Ir(CH2CHCH2)(CO)3* on the clean face didn't stay as they were. The lowest of those became Ir(CH2CHCH2)(CO)2* + CO*, 0.31 eV below the given state, which may be short-lived.", "On PET-MAD 58 of 112 starts of Ir(CH2CHCH2)(CO)3* on the clean face broke up, so it may split as it lands. Its state is only the lowest that stayed whole."]}, "run_times": ["a search for a fragment's layers with the learned potential PET-MAD (179 atoms): 2,130 s on 16 vCPUs (AMD EPYC).", "anneals by molecular dynamics, and relaxations with a learned potential, and not DFT (162 atoms): 146 s on one shared H100.", "relaxations with a learned potential, and not DFT (162 atoms): 1 s on one shared H100.", "rev-vdW-DF2 relaxation of a slab in our DFT code, 4 runs (162 atoms): 179 to 242 s each on 16 vCPUs (AMD EPYC).", "a run of our DFT code that needed more memory, 3 runs (162 to 178 atoms): 199 to 470 s each on 16 vCPUs (AMD EPYC, Intel Xeon).", "rev-vdW-DF2 single point on a slab in our DFT code, with a search for lower electronic states, 3 runs (162 to 178 atoms): 805 to 1,388 s each on 32 vCPUs (Intel Xeon).", "a search for a fragment's poses with the learned potential PET-MAD (165 atoms): 4,742 s on 16 vCPUs (AMD EPYC).", "a search for a step's saddles with the learned potential PET-MAD, 4 runs (166 to 178 atoms): 834 to 4,689 s each on 16 vCPUs (AMD EPYC, Intel Xeon).", "a search for a fragment's poses among spectators with the learned potential PET-MAD (177 atoms): 2,349 s on 16 vCPUs (Intel Xeon).", "rev-vdW-DF2 search for a saddle and its ends in our DFT code, with the learned potential PET-MAD choosing the steps, 2 runs (178 atoms): 1,651 to 6,378 s each on 16 vCPUs (AMD EPYC, Intel Xeon).", "r²SCAN+rVV10 single point on a slab in our DFT code, with a search for lower electronic states, 2 runs (162 to 178 atoms): 582 to 1,679 s each on 16 vCPUs (AMD EPYC, Intel Xeon).", "optB88-vdW single point on a slab in our DFT code, with a search for lower electronic states, 2 runs (162 to 178 atoms): 315 to 415 s each on 16 vCPUs (AMD EPYC, Intel Xeon).", "RPBE single point on a slab in our DFT code, with a search for lower electronic states, 2 runs (162 to 178 atoms): 204 to 270 s each on 16 vCPUs (AMD EPYC, Intel Xeon).", "rev-vdW-DF2 single point on a slab in our DFT code, with a search for lower electronic states (162 atoms): 308 s on 16 vCPUs (Intel Xeon).", "rev-vdW-DF2 force constants of an adsorbate by finite differences in our DFT code, 3 runs (178 atoms): 1,998 to 3,089 s each on 16 vCPUs (AMD EPYC, Intel Xeon)."]}